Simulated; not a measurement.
{"formula": "FePS3", "space_group": "C2/m", "property": "relaxed structure and ground state", "method": {"name": "PBE", "program": "VASP 6.6.1", "in_general": "The crystal is relaxed with density functional theory in VASP, a plane-wave PAW code, using PBE, a GGA functional, with spin. DFT starts from a learned potential's guess (PET-MAD or PET-OMat) where that lies near the starting structure, and from the starting structure too where the guess goes far. A few collinear magnetic orders are tried wherever a moment survives, and the relaxation keeps the starting symmetry unless such an order lowers it. All this is at 0 K, for perfectly ordered crystals, without zero-point energy, spin–orbit coupling, a Hubbard U or long-range dispersion forces. VASP gives the energies, forces and stresses, and our own optimiser moves the atoms and the cell, with the stress corrected for the finite cutoff."}, "structure": {"cell": {"a": 6, "b": 10.13, "c": 7.652, "beta": 104.75}, "sites": [["Fe", "4g", 0, 0.1373, 0], ["P", "4i", 0.4381, 0, 0.8516], ["S", "4i", 0.2558, 0, 0.2253], ["S", "8j", 0.2489, 0.3301, 0.2063]], "relaxed_in": "PBE", "starting_structure": "a measured one from the Crystallography Open Database", "before_relaxation": {"space_group": "C2/m", "cell": {"a": 5.934, "b": 10.28, "c": 6.772, "beta": 107.2}, "sites": [["Fe", "4g", 0, 0.1672, 0], ["P", "4i", 0.4429, 0, 0.8292], ["S", "4i", 0.2508, 0, 0.2474], ["S", "8j", 0.2481, 0.3341, 0.2479]]}}, "values": {"volume_Å3_per_atom": 22.49, "density_g_per_cm3": 2.7, "formation_energy_eV_per_atom": -0.262, "band_gap_eV": 0.58, "least_direct_gap_eV": 0.61, "magnetic_order": "antiferromagnetic", "net_spin_moment_μB_per_formula_unit": 0.0, "largest_atomic_spin_moment_μB": 3.26}, "measured": ["Measured at an unlisted temperature: a = 5.934 Å, b = 10.280 Å, c = 6.772 Å and β = 107.20° (Klingen et al., Zeitschrift für anorganische und allgemeine Chemie 401, 97, 1973; COD 1527654). The relaxed volume is 14.0% larger. In the measured cell, the relaxed fractional coordinates put the farthest atom 0.31 Å from its measured place."], "notes_on_the_results": {"notes": ["Relaxed FePS₃: space group C2/m, 10 atoms in the primitive cell, 22.49 Å³ per atom, 2.70 g/cm³", "Neighbours: Fe has 6 S (2 at 2.43, 2 at 2.47 and 2 at 2.71 Å) and 1 Fe at 2.78 Å [FeS₆ octahedron, uneven bonds, angles 81 to 110°]. P has 3 S (2 at 2.04 and 1 at 2.07 Å) and 1 P at 2.20 Å. S1 has 1 P at 2.07 Å and 2 Fe at 2.43 Å. S2 has 1 P at 2.04 Å and 2 Fe at 2.47 and 2.71 Å.", "The strongest bonds, judged by their lengths, form layers, and the shortest contact between those is S–S at 4.47 Å.", "DFT ends in this structure both from the starting structure and from a learned potential's guess.", "Formation energy: −0.262 eV per atom, from ferromagnetic bcc Fe (space group Im-3m), black P (space group Cmce; measured enthalpies usually start from red P or else from white P, which lies higher) and orthorhombic S₈ (space group Fddd).", "Magnetism: antiferromagnetic, with no net moment. Spins are parallel out to 2.78 Å, and opposed in half of the Fe–Fe pairs at 3.77 Å. The spins form (1 1 −1) layers 1.3 to 3.4 Å apart, two up and two down. The moments within atomic spheres, whose radii are about 0.4 of each atom's shortest bond and so grow with it, are Fe ±3.26; S1 ±0.08; S2 ±0.06 and 0.00 μB.", "This is the lowest state found from 19 collinear starts. On the structure relaxed from parallel spins, rougher runs with fewer k-points give the states these energies in meV per Fe, by the share of Fe–Fe pairs that are opposed: this order (none at 2.76 Å, half at 3.80 Å, all at 7.42 Å and all at 7.68 Å), −54; none at 2.76 Å, half at 3.80 Å, all at 7.42 Å and none at 7.68 Å, −54; none at 2.76 Å, half at 3.80 Å, none at 7.42 Å and none at 7.68 Å, −43; none at 2.76 Å, all at 3.80 Å, none at 7.42 Å and all at 7.68 Å, −18.8; parallel, 0; all at 2.76 Å, none at 3.80 Å, all at 7.42 Å and all at 7.68 Å, +159. With each relaxed and with the full k-points, this state lies 57 meV per Fe below parallel spins. The list leaves out further states, from −18.4 up.", "This order strains the crystal by up to 0.3% and shifts atoms by up to 0.02 Å, which is averaged out in the structure above.", "Band gap (PBE): 0.58 eV, indirect. The least direct gap is 0.61 eV. That is in the zone of the magnetic cell, which is twice as large as the crystal's primitive cell and folds its bands."]}, "run_times": {"this_calculation": ["VASP, PBE single point, 14 runs (10 atoms): from 20 s (45 k-points, light settings) to 2.0 min (96 k-points, spin-polarised) on 16 vCPUs, summing to 13 min.", "VASP, PBE single point, 14 runs (spin-polarised, light settings): from 48 s (20 atoms, 21 k-points) to 4.0 min (40 atoms, 12 k-points) on 32 vCPUs, summing to 23 min.", "The learned potential PET-OMat, finite-difference Hessian to precondition DFT's relaxation, 8 runs: from 8 s (10 atoms) to 16 s (20 atoms) on 4 vCPUs (Intel Xeon), summing to 93 s.", "VASP, PBE relaxation, 6 runs (10 atoms): from 1.8 min (3×3×3 k-mesh, spin-polarised, 3 steps) to 12 min (100 k-points, spin-polarised, 12 steps) on 16 vCPUs, summing to 38 min.", "VASP, PBE relaxation, 2 runs (20 atoms, spin-polarised): 13 min (24 k-points, 7 steps) and 15 min (60 k-points, 4 steps) on 32 vCPUs.", "VASP, PBE single point with band energies (20 atoms, 60 k-points, bands at 207 k-points, spin-polarised): 38 min on 32 vCPUs (AMD EPYC).", "Together these used 61 vCPU-hours."]}}